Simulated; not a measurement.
{"formula": "NaPdZr2F11", "space_group": "C2/m", "property": "magnetic ordering temperature, exchange couplings and magnons", "method": {"name": "r²SCAN fit to collinear orders' energies, with a classical Monte Carlo", "program": "The DFT code and UppASD 6.0.2", "known_error": "On insulators in our tests, it came within a quarter of the measured ordering temperature for 8 of 17, and was mostly too high."}, "notes": ["The couplings are from the energies of collinear orders, with the relaxed crystal held. 10 runs were made, in cells of up to 30 atoms. The k-meshes have 24 to 30 points.", "They are fitted to E = −Σ J e·e over pairs of unit vectors, so a positive J favours parallel spins. There are 5 couplings, out to 9.2 Å, which take in those of longer bonds. They have as many terms as there are energies, so nothing tests the fit.", "The Curie–Weiss temperature is much rougher than an ordering temperature, and can have the wrong sign where couplings compete.", "A coupling's neighbours are the number of such pairs that an atom of its first site has, on average.", "With the same couplings, quantum spins S would have mean-field and Curie–Weiss temperatures (S + 1)/S times as large as these classical ones.", "The remaining notes are on the crystal's structure and ground state.", "r²SCAN can choose the wrong magnetic order, or give one to a crystal that really has none."], "caution": "Some of these results are doubtful; see the notes after them.", "structure": {"cell": {"a": 9.29, "b": 6.86, "c": 7.857, "beta": 116.05}, "sites": [["Na", "2a", 0, 0, 0], ["Pd", "2c", 0, 0, 0.5], ["Zr", "4i", 0.4995, 0, 0.2308], ["F", "2d", 0, 0.5, 0.5], ["F", "4g", 0, 0.3316, 0], ["F", "4i", 0.2589, 0, 0.652], ["F", "4i", 0.265, 0, 0.1072], ["F", "8j", 0.0097, 0.2098, 0.2995]], "relaxed_in": "r²SCAN", "starting_structure": "a measured one from the Crystallography Open Database"}, "values": {"neel_temperature_K": null, "mean_field_temperature_K": 14, "curie_weiss_temperature_K": -14, "model_keeps_the_order": true, "magnon_bandwidth_meV": 3.6, "fastest_magnon_speed_km_per_s": 3.8, "mean_spins_with_what_they_induce_μB": {"Pd": 2.0}, "chief_couplings": [{"pair": "Pd–Pd", "distance_Å": 5.77, "neighbours": 4, "spins": "half opposed", "J_meV": -0.02}, {"pair": "Pd–Pd", "distance_Å": 6.86, "neighbours": 2, "spins": "opposed", "J_meV": -1.8}, {"pair": "Pd–Pd", "distance_Å": 7.86, "neighbours": 2, "spins": "opposed", "J_meV": -0.01}, {"pair": "Pd–Pd", "distance_Å": 7.94, "neighbours": 4, "spins": "half opposed", "J_meV": 0.0}, {"pair": "Pd–Pd", "distance_Å": 9.16, "neighbours": 2, "spins": "parallel", "J_meV": 0.0}]}, "ground_state": {"method": "r²SCAN", "program": "dft", "energy_above_hull_meV_per_atom": 12, "magnetic_order": "antiferromagnetic"}, "notes_on_the_results": {"notes": ["All of one atom's couplings add up to: Pd +3.60 meV. In such a sum each counts as positive where it favours this order. In the model, parallel spins lie 3.6 meV per spin above this order, with the structure held.", "This order isn't quite stable in the model, but cooling it in UppASD finds nothing that is lower by a thousandth of its energy.", "In a classical Monte Carlo (UppASD) it orders at 0.92 K, against 14 K in mean field. Its couplings of over a twentieth of the strongest join the spins only into chains. The Monte Carlo's figure then rests on what little holds the order together, and on the shape of the sample that was simulated, so it isn't given as a value. Whether and where the real crystal orders would also depend on quantum fluctuations and on the anisotropy, which is left out.", "The magnons are from linear spin-wave theory without anisotropy. The long waves' speed in the slowest direction couldn't be settled.", "The remaining notes are on the crystal's structure and ground state.", "Without a U, the gap in r²SCAN of a compound with moments on an open d shell can be several times too narrow."]}, "run_times": {"this_property": ["r²SCAN single point, 10 runs (30 atoms, spin-polarised): from 10 s to 20 s (both of those: 24 k-points) on 16 vCPUs (AMD EPYC), summing to 2.4 min.", "UppASD, classical Heisenberg Monte Carlo temperature scan with the model's ground state and spin waves (2 spins and 14 couplings per cell, supercells of some thousands of spins): 17 s on 16 vCPUs (Intel Xeon).", "Together these used 43 vCPU-minutes."]}}